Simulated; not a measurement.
{"formula": "CoRhIr", "space_group": "Imm2", "property": "Bader charges", "method": {"name": "r²SCAN, with Bader's analysis of the density", "program": "our DFT code", "known_error": "In our tests on over 100 crystals, our DFT code's and VASP's mean charges of an element differed by 0.01 e in the median, and by about 0.3 e at most, in perchlorates, where our DFT code's match a calculation with all the electrons."}, "notes": ["A Bader charge is not an oxidation state: in a salt it's usually smaller, and in an alloy it also counts how the atoms share the space.", "Our own script averages the atoms' charges, and gives any maximum of the density on a bond between two like atoms of a non-metal or metalloid to those atoms.", "Electrons between the atoms, as in an electride, count as an atom's unless the density has a maximum there.", "The values leave out spin–orbit coupling.", "The remaining notes are on the crystal's structure and ground state.", "r²SCAN puts the magnetic metals Cr, Fe and Co too low in energy beside many of their compounds, so one that has been made can seem unstable, most of all where that element is among its competing phases.", "r²SCAN can give a metal moments that are too large, or that the real one lacks, and can choose the wrong order."], "caution": "The crystal's structure or ground state is in some doubt; see the notes after the results.", "structure": {"cell": {"a": 2.663, "b": 3.715, "c": 7.914}, "sites": [["Co", "2a", 0, 0, 0], ["Rh", "2a", 0, 0, 0.3325], ["Ir", "2a", 0, 0, 0.6613]], "relaxed_in": "r²SCAN", "starting_structure": "a calculated one from the Alexandria database"}, "values": {"mean_charges_e": {"Co": 0.43, "Rh": -0.09, "Ir": -0.34}, "mean_basin_volumes_Å3": {"Co": 9.9, "Rh": 13.7, "Ir": 15.6}}, "ground_state": {"method": "r²SCAN", "program": "our DFT code", "energy_above_hull_meV_per_atom": 86, "magnetic_order": "ferromagnetic", "kind_of_order_is_decided_in_this_method": false}, "notes_on_the_results": {"notes": ["The remaining notes are on the crystal's structure and ground state.", "The magnetic order is undecided, since the lowest states are too close to rank with confidence."]}, "run_times": {"this_property": ["Our DFT code, r²SCAN single point with Bader charges (3 atoms, 5,184 k-points, spin-polarised): 4.7 min on 4 vCPUs (Intel Xeon)."]}}